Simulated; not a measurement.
{"material": "amorphous SiO₂/largely crystalline HfO₂ with an oxide layer of 75% Pb and 25% Th", "family": "dipole layers between amorphous silica and largely crystalline hafnia", "design": {"dopant": "Pb", "codopant": "Th", "share": 25}, "added_cations_1e14_per_cm2": {"Pb": 5.44, "Th": 1.81}, "method": "Learned potentials made this structure. NEP89 quenched the two films, and PET-MAD relaxed them, and then, with every mass set to 25 u, melted the middle of the stack at 5000 K, held it at 3200 K for 4.5 ps, cooled it to 1400 K in 9 ps and then to 100 K, and relaxed it. r²SCAN at 500 eV (PAW, Γ point, dipole correction) then relaxed it for up to 12 steps, towards 0.12 eV/Å. Atoms tagged 0 stayed where the potentials put them, and those tagged 2 moved as one body. The undoped stacks' and crystalline oxides' values were calculated beforehand in the DFT code, with the same PAW files. A threshold shift is the vacuum step of a blank, which is the same stack with a layer of HfO₂, less this stack's.", "check_against_measurements": "This method missed its check: for six elements, differences between mean shifts were 0.32 V off, where 0.25 was allowed and predicting no change gives 0.44. That supports a large change's direction, and not its size. The other quantities are unchecked. No measured shift was compared for Pb. No measured shift was compared for Th.", "limits": "There is no silicon channel, gate metal or fixed charge, and the layer was put at the interface by hand. The potentials have no explicit long-range electrostatics. PET-MAD's energies favour large dipoles more than r²SCAN's do, so it probably exaggerates differences between layers. The slab's free faces can set its gap. The melt's height is fixed by an assumed volume for each oxide, which the added thickness mostly repeats.", "note": "This is one small glass. Its step scatters from glass to glass by 0.6 to 1.2 V, depending on the layer, so only the mean of many is a prediction. A state's shares are as the DFT code divides it among the atoms, and another division would give other shares.", "zero_of_the_shifts": "The blank only adds HfO₂ to HfO₂, which should shift nothing, yet its vacuum step lies 0.26 ± 0.05 V from that of the stack with no layer, for an unknown cause. So the zero of these shifts is unsure by about that much, and those from the blank were mostly more negative than the measured ones.", "threshold_shift_of_all_cells_V": {"mean": -0.705, "standard_error": 0.078, "cells": 128, "mean_from_the_stack_with_no_layer": -0.44}, "r2SCAN": {"vacuum_step_hafnia_less_silica_eV": 0.325, "slab_gap_eV": 2.796, "highest_filled_state_shares": {"Si": 0.01, "O": 0.72, "Hf": 0.03, "Th": 0.01, "Pb": 0.23}, "lowest_empty_state_shares": {"Si": 0.03, "O": 0.39, "Hf": 0.0, "Th": 0.0, "Pb": 0.58}, "threshold_shift_V": -2.407, "largest_force_left_eV_per_angstrom": 0.092, "dopants": {"Pb": {"effective_coordination_number": 3.87, "oxygen_bond_angstrom": 2.403, "share_of_its_oxygens_on_Si": 0.38, "share_of_its_oxygens_on_Hf": 0.57}, "Th": {"effective_coordination_number": 4.56, "oxygen_bond_angstrom": 2.275, "share_of_its_oxygens_on_Si": 0.5, "share_of_its_oxygens_on_Hf": 0.4}}, "Si_O_Si_bridges": 43, "oxygens_on_one_Si": 10, "O_O_bonds": 0}, "structure_from_the_learned_potentials": {"cell_angstrom": [10.5, 10.5, 30.0], "elements": "Si Si Si O O Si O Si O O O O O Si O Si O Si O O O Si O O Si O O O O O Si Si Si O Si Si O Si O O O O Si O Si O O O O O Si Si O O O Si Si O O O Si O O Si O O O O O O O O Hf O O O Hf O O O O O O O O O O O Hf Hf O O O O Hf O Hf Hf Hf Hf Hf O O O O Hf O Hf O Hf Hf O O O O Hf O O Hf O Hf Hf Hf O O Hf Hf O Hf Hf O O O O Hf O O O O O O O O O Th O O O O O O Pb O Pb Pb O Pb Th O Pb Pb O", "tags": "100000100111101010100010000011111100110000011010001111111110111101101000122212212212222111111221112121211212122211211122211221112212212111221221111111111111111111", "positions_angstrom": [[9.47, 2.549, 14.183], [4.351, 6.326, 8.975], [2.448, 8.462, 8.126], [2.838, 4.144, 6.286], [7.627, 9.33, 5.428], [5.653, 1.527, 7.875], [4.875, 0.983, 9.202], [7.677, 0.293, 6.123], [6.146, 0.677, 6.556], [0.704, 6.56, 10.524], [6.313, 7.486, 12.076], [3.59, 6.447, 10.441], [2.581, 10.49, 13.458], [7.079, 5.138, 6.228], [6.383, 9.29, 14.049], [1.261, 4.443, 6.536], [2.279, 1.824, 8.797], [0.442, 7.311, 6.477], [2.854, 0.233, 10.848], [1.574, 8.473, 6.743], [0.241, 3.421, 5.735], [9.214, 2.897, 6.051], [8.898, 7.027, 12.609], [8.537, 1.519, 5.392], [8.112, 7.9, 6.058], [5.745, 7.101, 8.817], [7.882, 7.853, 7.679], [10.353, 6.924, 7.928], [0.175, 2.689, 10.117], [8.117, 9.334, 11.513], [0.163, 7.61, 9.378], [9.286, 10.059, 10.617], [7.839, 7.675, 11.612], [2.509, 3.844, 10.409], [7.291, 6.694, 8.668], [4.309, 4.074, 6.964], [4.631, 9.453, 12.17], [5.413, 8.34, 13.153], [3.362, 9.729, 8.474], [4.557, 2.524, 7.277], [8.149, 4.062, 5.667], [8.451, 0.153, 7.54], [8.473, 1.536, 8.409], [9.621, 8.788, 9.694], [3.289, 0.608, 9.336], [7.405, 5.312, 7.82], [1.482, 8.522, 9.368], [3.285, 7.091, 8.04], [7.002, 2.208, 8.479], [9.685, 7.836, 5.624], [3.011, 9.693, 12.121], [0.121, 1.876, 11.556], [7.964, 6.794, 10.156], [2.279, 8.221, 11.942], [9.352, 2.164, 12.519], [2.45, 3.862, 12.058], [6.672, 1.882, 15.662], [8.723, 0.9, 9.887], [3.518, 3.445, 13.163], [4.376, 4.826, 8.399], [2.209, 6.731, 11.292], [9.407, 4.167, 14.177], [8.042, 1.842, 14.654], [1.496, 3.215, 9.28], [0.984, 4.418, 8.156], [5.379, 1.545, 14.683], [6.946, 0.767, 16.784], [9.368, 2.627, 7.649], [2.022, 5.457, 12.348], [7.318, 6.586, 5.494], [1.026, 5.926, 5.898], [5.529, 4.662, 6.039], [1.096, 2.9, 20.396], [3.763, 6.422, 22.786], [6.25, 1.176, 24.545], [3.763, 9.922, 22.787], [6.413, 6.239, 20.483], [6.293, 6.422, 22.588], [1.046, 6.418, 22.609], [2.478, 8.248, 20.699], [6.249, 4.674, 24.542], [3.451, 1.168, 24.606], [5.054, 1.168, 21.004], [8.69, 8.17, 24.608], [1.005, 4.669, 24.565], [6.25, 8.179, 24.538], [9.02, 2.915, 22.793], [5.926, 6.402, 15.795], [6.335, 10.102, 20.415], [3.58, 1.235, 18.73], [5.355, 8.111, 20.753], [2.436, 3.016, 18.724], [0.028, 9.807, 18.809], [6.292, 9.929, 22.584], [2.302, 6.419, 24.188], [10.411, 8.208, 20.93], [1.369, 6.468, 20.498], [9.317, 8.182, 19.013], [10.137, 1.167, 23.088], [6.304, 5.094, 17.094], [7.543, 9.92, 24.173], [5.501, 6.181, 18.729], [1.047, 9.92, 22.607], [5.035, 4.66, 20.913], [8.218, 6.737, 19.983], [2.302, 2.918, 24.188], [10.436, 1.151, 20.966], [10.134, 4.667, 23.091], [8.996, 8.25, 17.026], [7.543, 6.42, 24.175], [2.302, 9.919, 24.189], [9.019, 9.918, 22.791], [2.306, 4.629, 20.649], [2.384, 1.2, 20.4], [6.294, 2.918, 22.585], [9.233, 4.926, 19.211], [7.712, 9.33, 19.251], [7.478, 1.324, 20.103], [7.542, 2.916, 24.174], [3.45, 8.169, 24.605], [4.881, 4.672, 23.069], [3.7, 4.56, 19.097], [3.835, 8.275, 19.124], [1.047, 2.914, 22.606], [3.765, 2.921, 22.789], [1.207, 9.984, 20.467], [6.226, 2.814, 20.489], [10.164, 3.168, 18.958], [4.88, 8.173, 23.067], [4.882, 1.172, 23.068], [4.105, 4.741, 17.046], [1.006, 8.171, 24.565], [8.689, 4.666, 24.606], [2.53, 9.821, 18.748], [10.136, 8.17, 23.09], [2.86, 6.447, 18.977], [10.328, 4.765, 20.996], [3.784, 8.226, 17.056], [1.006, 1.171, 24.565], [8.692, 1.166, 24.607], [0.098, 6.457, 18.88], [9.02, 6.419, 22.796], [3.449, 4.671, 24.603], [1.378, 7.082, 15.903], [2.723, 1.819, 14.728], [5.01, 2.833, 18.9], [0.082, 0.236, 11.371], [7.433, 4.349, 19.981], [8.323, 5.311, 17.429], [3.124, 1.175, 16.729], [0.339, 1.974, 14.842], [8.967, 1.14, 18.377], [6.56, 3.348, 16.253], [6.416, 0.743, 12.841], [9.521, 4.999, 12.108], [5.018, 10.082, 18.918], [9.578, 6.523, 15.696], [3.523, 6.49, 15.717], [4.282, 7.476, 13.846], [6.632, 9.025, 16.601], [1.481, 9.294, 16.711], [1.347, 2.631, 12.351]]}, "structure_after_r2SCAN": {"cell_angstrom": [10.5, 10.5, 30.0], "elements": "Si Si Si O O Si O Si O O O O O Si O Si O Si O O O Si O O Si O O O O O Si Si Si O Si Si O Si O O O O Si O Si O O O O O Si Si O O O Si Si O O O Si O O Si O O O O O O O O Hf O O O Hf O O O O O O O O O O O Hf Hf O O O O Hf O Hf Hf Hf Hf Hf O O O O Hf O Hf O Hf Hf O O O O Hf O O Hf O Hf Hf Hf O O Hf Hf O Hf Hf O O O O Hf O O O O O O O O O Th O O O O O O Pb O Pb Pb O Pb Th O Pb Pb O", "tags": "100000100111101010100010000011111100110000011010001111111110111101101000122212212212222111111221112121211212122211211122211221112212212111221221111111111111111111", "positions_angstrom": [[9.381, 2.507, 14.101], [4.351, 6.326, 8.975], [2.448, 8.462, 8.126], [2.838, 4.144, 6.286], [7.627, 9.33, 5.428], [5.653, 1.527, 7.875], [4.867, 0.984, 9.192], [7.677, 0.293, 6.123], [6.146, 0.677, 6.556], [0.694, 6.531, 10.482], [6.269, 7.431, 11.967], [3.578, 6.44, 10.433], [2.572, 10.448, 13.4], [7.079, 5.138, 6.228], [6.245, 9.224, 13.91], [1.261, 4.443, 6.536], [2.282, 1.831, 8.733], [0.442, 7.311, 6.477], [2.79, 0.268, 10.807], [1.574, 8.473, 6.743], [0.241, 3.421, 5.735], [9.214, 2.897, 6.051], [8.851, 6.987, 12.596], [8.537, 1.519, 5.392], [8.112, 7.9, 6.058], [5.745, 7.101, 8.817], [7.882, 7.853, 7.679], [10.353, 6.924, 7.928], [0.18, 2.647, 10.072], [8.114, 9.305, 11.502], [0.154, 7.609, 9.379], [9.276, 10.048, 10.62], [7.815, 7.653, 11.595], [2.502, 3.839, 10.37], [7.291, 6.694, 8.668], [4.309, 4.074, 6.964], [4.571, 9.392, 11.972], [5.3, 8.27, 12.999], [3.362, 9.729, 8.474], [4.557, 2.524, 7.277], [8.149, 4.062, 5.667], [8.451, 0.153, 7.54], [8.473, 1.536, 8.409], [9.618, 8.799, 9.668], [3.274, 0.619, 9.312], [7.405, 5.312, 7.82], [1.469, 8.526, 9.349], [3.285, 7.091, 8.04], [7.002, 2.208, 8.479], [9.685, 7.836, 5.624], [2.959, 9.679, 12.051], [0.113, 1.865, 11.53], [7.988, 6.787, 10.129], [2.172, 8.239, 11.858], [9.306, 2.166, 12.421], [2.439, 3.867, 12.015], [6.502, 1.91, 15.461], [8.709, 0.883, 9.875], [3.535, 3.463, 13.076], [4.376, 4.826, 8.399], [2.184, 6.724, 11.274], [9.357, 4.132, 14.089], [7.9, 1.861, 14.491], [1.493, 3.199, 9.257], [0.984, 4.418, 8.156], [5.242, 1.457, 14.481], [6.762, 0.845, 16.621], [9.368, 2.627, 7.649], [1.98, 5.447, 12.317], [7.318, 6.586, 5.494], [1.026, 5.926, 5.898], [5.529, 4.662, 6.039], [0.754, 3.021, 20.151], [3.366, 6.538, 22.521], [5.854, 1.291, 24.28], [3.366, 10.037, 22.523], [6.059, 6.341, 20.232], [5.896, 6.538, 22.324], [0.649, 6.534, 22.344], [2.123, 8.346, 20.462], [5.853, 4.789, 24.278], [3.054, 1.284, 24.341], [4.646, 1.291, 20.678], [8.293, 8.285, 24.344], [0.608, 4.784, 24.301], [5.854, 8.294, 24.274], [8.623, 3.031, 22.529], [5.6, 6.474, 15.602], [6.012, 10.215, 20.175], [3.331, 1.345, 18.672], [5.001, 8.213, 20.486], [2.148, 3.088, 18.546], [-0.238, 9.844, 18.51], [5.895, 10.045, 22.32], [1.905, 6.535, 23.924], [10.04, 8.322, 20.665], [1.011, 6.581, 20.239], [8.988, 8.271, 18.766], [9.741, 1.282, 22.824], [5.948, 5.109, 16.848], [7.146, 10.036, 23.908], [5.145, 6.213, 18.482], [0.65, 10.036, 22.343], [4.662, 4.77, 20.66], [7.85, 6.851, 19.7], [1.905, 3.033, 23.924], [10.039, 1.253, 20.656], [9.738, 4.782, 22.826], [8.628, 8.331, 16.78], [7.146, 6.535, 23.911], [1.905, 10.035, 23.924], [8.623, 10.033, 22.527], [1.955, 4.763, 20.395], [2.018, 1.317, 20.258], [5.898, 3.034, 22.321], [8.879, 5.025, 18.97], [7.42, 9.459, 19.04], [7.122, 1.438, 19.909], [7.146, 3.032, 23.91], [3.053, 8.285, 24.34], [4.484, 4.787, 22.805], [3.363, 4.69, 18.857], [3.493, 8.398, 18.899], [0.65, 3.029, 22.342], [3.369, 3.036, 22.525], [0.862, 10.093, 20.223], [5.894, 2.946, 20.246], [9.869, 3.312, 18.679], [4.484, 8.289, 22.802], [4.486, 1.287, 22.804], [3.735, 4.804, 16.762], [0.609, 8.286, 24.301], [8.292, 4.782, 24.342], [2.242, 9.985, 18.576], [9.739, 8.285, 22.826], [2.514, 6.572, 18.701], [9.967, 4.88, 20.741], [3.457, 8.381, 16.831], [0.61, 1.286, 24.301], [8.296, 1.281, 24.343], [-0.249, 6.546, 18.606], [8.623, 6.534, 22.532], [3.052, 4.786, 24.339], [1.053, 7.272, 15.672], [2.715, 1.83, 14.636], [4.743, 3.012, 18.618], [0.076, 0.222, 11.36], [7.116, 4.463, 19.82], [7.938, 5.351, 17.21], [3.012, 1.256, 16.619], [0.226, 1.89, 14.733], [8.709, 1.233, 18.246], [6.27, 3.41, 15.907], [6.335, 0.659, 12.693], [9.431, 4.94, 12.055], [4.742, 10.161, 18.661], [9.29, 6.617, 15.516], [3.215, 6.629, 15.544], [4.102, 7.427, 13.588], [6.338, 9.093, 16.488], [1.191, 9.48, 16.466], [1.326, 2.647, 12.315]]}, "run_times": ["melt and quench of 2 cells with the learned potential PET-MAD, 64 runs (162 atoms): 2,107 to 6,017 s each on 4 vCPUs (AMD EPYC, Intel Xeon).", "r²SCAN relaxation, 128 runs (162 atoms): 150 to 1,161 s each on 16 vCPUs (AMD EPYC, Intel Xeon).", "HSE06 single point, 4 runs (162 atoms): 513 to 1,019 s each on 16 vCPUs (AMD EPYC, Intel Xeon)."]}